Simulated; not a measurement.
{"formula": "Sr2PtGa3Al4", "space_group": "P-4m2", "property": "plasma frequency and Fermi velocity", "method": {"name": "r²SCAN", "program": "The DFT code and BoltzTraP2 26.3.1", "known_error": "In our tests on 28 metals, its plasma frequencies missed the measured ones by 13% in the median and were mostly too high, most of all in the magnets Fe and FeSn, at 1.7 and 2.6 times the measured."}, "notes": ["BoltzTraP2 interpolated the bands from 252 irreducible k-points. The sums over the Fermi surface are at 300 K, without spin–orbit coupling. The plasma frequency is Drude's, unscreened. All electrons are taken to have one mean free path λ, which isn't calculated. Correlations that make electrons heavier are left out."], "structure": {"cell": {"a": 4.332, "c": 10.99}, "sites": [["Sr", "2g", 0, 0.5, 0.2439], ["Pt", "1a", 0, 0, 0], ["Ga", "1b", 0.5, 0.5, 0], ["Ga", "2g", 0, 0.5, 0.6399], ["Al", "1c", 0.5, 0.5, 0.5], ["Al", "1d", 0, 0, 0.5], ["Al", "2g", 0, 0.5, 0.8786]], "relaxed_in": "r²SCAN", "starting_structure": "a calculated one from the Alexandria database"}, "values": {"plasma_frequency_eV": 4.36, "rms_fermi_velocity_1e5_m_per_s": 7.27, "resistivity_times_mean_free_path_1e-16_ohm_m2": 20.1, "lowest_plasma_frequency_eV": 2.59, "highest_plasma_frequency_eV": 5.01, "resistivity_times_mean_free_path_along_best_axis_1e-16_ohm_m2": 15.3, "resistivity_times_mean_free_path_along_worst_axis_1e-16_ohm_m2": 53.5}, "ground_state": {"method": "r²SCAN", "program": "dft", "energy_above_hull_meV_per_atom": 95, "magnetic_order": "none"}, "notes_on_the_results": {"notes": ["The plasma frequency is 5.01 eV in the ab plane and 2.59 along c, with a root mean square of 4.36. On their own k-mesh, these sums have 0.28 states per eV and atom at the Fermi level.", "The resistivity times λ is 15.3 × 10⁻¹⁶ Ω m² in the ab plane and 53.5 along c, with a harmonic mean of 20.1."]}, "run_times": {"this_property": ["r²SCAN single point with band energies (10 atoms, 256 k-points, bands at 50 k-points): 22 s on 4 vCPUs (AMD EPYC).", "r²SCAN single point with band energies, 4 runs (10 atoms, 256 k-points): from 12 s (bands at 105 k-points) to 35 s (bands at 320 k-points) on 16 vCPUs, summing to 80 s.", "BoltzTraP2, band interpolation and Boltzmann transport, 3 runs (10 atoms, 5 bands): from 5 s (50 irreducible k-points) to 8 s (252 irreducible k-points) on 4 vCPUs (AMD EPYC), summing to 20 s.", "Together these used 24 vCPU-minutes."]}}